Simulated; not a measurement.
{"material": "amorphous SiO₂/largely crystalline HfO₂ with an oxide layer of 50% Mo and 50% Pm", "family": "dipole layers between amorphous silica and largely crystalline hafnia", "design": {"dopant": "Mo", "codopant": "Pm", "share": 50}, "added_cations_1e14_per_cm2": {"Mo": 3.63, "Pm": 3.63}, "method": "Learned potentials made this structure. NEP89 quenched the two films, and PET-MAD relaxed them, and then, with every mass set to 25 u, melted the middle of the stack at 5000 K, held it at 3200 K for 4.5 ps, cooled it to 1400 K in 9 ps and then to 100 K, and relaxed it. r²SCAN in our DFT code at 500 eV (PAW, Γ point, dipole correction) then relaxed it for up to 12 steps, towards 0.12 eV/Å. Atoms tagged 0 stayed where the potentials put them, and those tagged 2 moved as one body. The undoped stacks' and crystalline oxides' values were calculated beforehand in our DFT code, with the same PAW files. A threshold shift is the vacuum step of a blank, which is the same stack with a layer of HfO₂, less this stack's. The learned potential is poor for open 4f shells, so it melted La in place of Pm, and only the DFT relaxation tells the two apart. There Pm is trivalent, with its 4f electrons held in the core, so their levels are left out of the gap.", "check_against_measurements": "This method missed its check: for six elements, differences between mean shifts were 0.32 V off, where 0.25 was allowed and predicting no change gives 0.44. That supports a large change's direction, and not its size. The other quantities are unchecked. No measured shift was compared for Mo. No measured shift was compared for Pm.", "limits": "There is no silicon channel, gate metal or fixed charge, and the layer was put at the interface by hand. The potentials have no explicit long-range electrostatics. PET-MAD's energies favour large dipoles more than r²SCAN's do, so it probably exaggerates differences between layers. The slab's free faces can set its gap. The melt's height is fixed by an assumed volume for each oxide, which the added thickness mostly repeats.", "note": "This is one small glass. Its step scatters from glass to glass by 0.6 to 1.2 V, depending on the layer, so only the mean of many is a prediction. A state's shares are as our DFT code divides it among the atoms, and another division would give other shares.", "caution": "Some of these results are doubtful; see the notes after them.", "zero_of_the_shifts": "The blank only adds HfO₂ to HfO₂, which should shift nothing, yet its vacuum step lies 0.26 ± 0.05 V from that of the stack with no layer, for an unknown cause. So the zero of these shifts is unsure by about that much, and those from the blank were mostly more negative than the measured ones.", "threshold_shift_of_all_cells_V": {"mean": -0.366, "standard_error": 0.074, "cells": 124, "mean_from_the_stack_with_no_layer": -0.095}, "r2SCAN": {"vacuum_step_hafnia_less_silica_eV": -2.769, "slab_gap_eV": 0.923, "highest_filled_state_shares": {"O": 0.94, "Si": 0.05, "Hf": 0.0, "Mo": 0.0, "Pm": 0.01}, "lowest_empty_state_shares": {"O": 0.38, "Si": 0.0, "Hf": 0.04, "Mo": 0.58, "Pm": 0.0}, "threshold_shift_V": 1.224, "largest_force_left_eV_per_angstrom": 0.103, "dopants": {"Mo": {"effective_coordination_number": 4.29, "oxygen_bond_angstrom": 1.811, "share_of_its_oxygens_on_Si": 0.11, "share_of_its_oxygens_on_Hf": 0.63}, "Pm": {"effective_coordination_number": 4.84, "oxygen_bond_angstrom": 2.324, "share_of_its_oxygens_on_Si": 0.45, "share_of_its_oxygens_on_Hf": 0.41}}, "Si_O_Si_bridges": 43, "oxygens_on_one_Si": 10, "O_O_bonds": 0}, "structure_from_the_learned_potentials": {"cell_angstrom": [10.5, 10.5, 30.0], "elements": "O Si Si Si O O O Si O O O O O O O Si O O Si Si O O Si O O Si O O Si O Si O Si O Si O O O Si O O O O O Si Si O O O Si O O O O Si O O Si O O O O O Si O Si O Si Si Si O O O O O Hf O Hf O O Hf Hf Hf Hf Hf O O O Hf O O O O Hf O Hf O O O O O O O O O O O O O Hf O Hf Hf O Hf Hf O O O O Hf Hf O O O Hf O O Hf O Hf Hf Hf O O O Hf O O O O Hf O O O O O O O Mo O O Pm O O Mo O O O Pm Pm O O Mo O Pm Mo O O O", "tags": "11101010011010101100010010001110100001111110111101101010100001010011101011112111111121212122222122121222122212212221111121112221112222112212212111111111111111111111111111", "positions_angstrom": [[4.436, 5.584, 13.349], [6.171, 9.921, 10.052], [2.472, 9.107, 13.977], [6.634, 8.382, 7.387], [5.672, 0.873, 9.469], [3.826, 2.789, 8.702], [7.3, 9.985, 11.126], [9.465, 2.589, 8.154], [0.504, 2.255, 7.691], [7.186, 6.041, 13.639], [0.45, 5.912, 10.452], [0.215, 10.23, 7.648], [8.635, 8.25, 13.403], [9.564, 5.928, 5.967], [4.795, 9.153, 10.573], [0.152, 10.073, 6.013], [1.329, 8.272, 13.14], [7.879, 4.063, 10.903], [8.408, 1.641, 5.718], [4.251, 2.934, 7.162], [5.741, 6.997, 7.388], [2.206, 10.311, 15.04], [5.97, 5.375, 7.309], [7.142, 5.053, 6.246], [8.296, 6.426, 9.925], [5.689, 0.572, 5.98], [8.088, 7.968, 6.843], [10.138, 7.206, 8.278], [8.984, 2.94, 11.144], [2.693, 4.536, 15.142], [7.15, 5.283, 10.15], [8.391, 1.663, 7.352], [0.415, 5.19, 11.903], [6.766, 9.087, 8.829], [2.854, 0.858, 6.025], [1.548, 0.157, 5.353], [4.211, 0.313, 5.31], [1.143, 1.056, 9.842], [9.844, 6.961, 9.845], [4.992, 2.955, 11.002], [1.862, 4.974, 12.621], [3.413, 9.815, 12.839], [10.467, 3.665, 11.499], [4.683, 4.481, 6.863], [3.488, 9.798, 11.212], [5.985, 5.312, 12.843], [6.065, 5.76, 11.267], [9.212, 2.272, 9.697], [3.076, 2.492, 6.1], [4.508, 1.889, 9.903], [9.746, 5.844, 12.785], [6.43, 4.784, 8.745], [3.475, 0.908, 10.782], [9.149, 4.119, 7.758], [8.68, 6.714, 13.688], [2.651, 0.53, 7.636], [2.073, 9.119, 10.794], [9.586, 7.378, 6.744], [9.504, 0.503, 5.319], [8.792, 3.213, 5.319], [6.974, 1.133, 5.129], [5.674, 1.125, 12.899], [6.045, 9.573, 6.474], [5.161, 2.566, 12.602], [5.433, 1.809, 7.016], [8.686, 4.574, 6.264], [8.897, 1.921, 12.33], [0.715, 8.954, 11.745], [3.144, 4.583, 13.604], [1.196, 0.878, 8.269], [0.149, 10.346, 12.309], [10.424, 8.464, 5.847], [8.288, 2.657, 21.146], [4.864, 10.402, 20.941], [10.134, 7.504, 19.493], [8.152, 6.674, 19.171], [10.114, 1.276, 23.056], [1.453, 6.576, 19.442], [4.84, 7.893, 21.184], [6.452, 7.991, 19.17], [4.868, 1.384, 19.433], [10.121, 3.861, 20.743], [10.1, 9.036, 20.792], [6.63, 9.315, 20.656], [6.614, 5.055, 24.444], [1.408, 2.693, 21.216], [4.865, 9.007, 24.809], [4.779, 2.689, 21.222], [4.865, 7.639, 23.338], [4.105, 9.426, 16.96], [3.109, 3.804, 22.858], [6.614, 6.522, 23.05], [10.117, 3.804, 22.861], [10.113, 5.053, 24.447], [3.112, 1.275, 23.053], [8.111, 1.572, 19.341], [4.861, 3.757, 24.809], [1.366, 9.003, 24.81], [1.176, 10.385, 20.735], [10.113, 6.523, 23.054], [0.99, 0.073, 17.957], [1.366, 3.756, 24.821], [1.363, 0.946, 24.871], [8.364, 0.95, 24.87], [8.834, 3.56, 15.101], [8.36, 6.201, 24.868], [6.621, 3.802, 22.861], [4.865, 0.948, 24.863], [4.699, 5.181, 21.069], [4.864, 2.388, 23.337], [6.621, 9.052, 22.855], [1.403, 1.432, 19.377], [1.363, 7.638, 23.336], [1.362, 6.2, 24.868], [8.364, 7.64, 23.336], [2.61, 0.5, 16.904], [8.626, 10.377, 20.405], [3.235, 5.317, 19.079], [6.464, 2.806, 19.291], [1.432, 7.865, 21.211], [10.114, 10.3, 24.441], [3.071, 9.32, 20.716], [3.064, 7.916, 19.241], [3.126, 2.88, 19.428], [3.115, 6.524, 23.054], [6.616, 10.303, 24.44], [10.116, 9.052, 22.854], [8.253, 7.94, 21.187], [6.647, 4.138, 20.764], [8.402, 2.366, 17.447], [1.363, 2.391, 23.345], [8.366, 2.392, 23.343], [3.113, 10.3, 24.44], [8.369, 3.758, 24.82], [8.503, 5.143, 20.642], [8.85, 5.565, 17.718], [3.113, 5.052, 24.445], [6.617, 1.274, 23.05], [3.309, 7.921, 14.777], [4.865, 6.2, 24.871], [8.367, 9.006, 24.811], [4.807, 6.735, 19.483], [3.113, 9.052, 22.853], [0.462, 4.777, 19.188], [8.587, 8.16, 17.574], [1.814, 5.221, 21.168], [0.918, 6.682, 17.334], [1.8, 2.398, 17.26], [9.31, 6.421, 15.217], [7.496, 2.739, 15.88], [6.114, 8.332, 15.383], [6.404, 5.486, 19.269], [1.307, 1.676, 11.913], [10.069, 2.332, 19.344], [10.469, 8.846, 15.772], [3.183, 4.103, 20.805], [3.609, 3.035, 13.16], [6.179, 3.726, 13.152], [6.55, 0.272, 19.112], [3.846, 3.907, 17.038], [7.905, 10.444, 13.142], [6.06, 3.735, 16.134], [10.102, 8.241, 10.81], [9.905, 7.498, 16.597], [4.357, 1.646, 17.414], [10.367, 4.07, 17.013], [4.613, 8.002, 16.086], [4.69, 6.605, 17.229], [3.159, 0.267, 19.18], [7.183, 1.179, 15.221]]}, "structure_after_r2SCAN": {"cell_angstrom": [10.5, 10.5, 30.0], "elements": "O Si Si Si O O O Si O O O O O O O Si O O Si Si O O Si O O Si O O Si O Si O Si O Si O O O Si O O O O O Si Si O O O Si O O O O Si O O Si O O O O O Si O Si O Si Si Si O O O O O Hf O Hf O O Hf Hf Hf Hf Hf O O O Hf O O O O Hf O Hf O O O O O O O O O O O O O Hf O Hf Hf O Hf Hf O O O O Hf Hf O O O Hf O O Hf O Hf Hf Hf O O O Hf O O O O Hf O O O O O O O Mo O O Pm O O Mo O O O Pm Pm O O Mo O Pm Mo O O O", "tags": "11101010011010101100010010001110100001111110111101101010100001010011101011112111111121212122222122121222122212212221111121112221112222112212212111111111111111111111111111", "positions_angstrom": [[4.272, 5.7, 13.284], [6.027, 9.847, 10.016], [2.317, 9.161, 13.832], [6.634, 8.382, 7.387], [5.645, 0.853, 9.478], [3.826, 2.789, 8.702], [6.93, 9.809, 11.284], [9.465, 2.589, 8.154], [0.504, 2.255, 7.691], [7.008, 6.205, 13.618], [0.213, 5.855, 10.479], [0.215, 10.23, 7.648], [8.47, 8.439, 13.471], [9.564, 5.928, 5.967], [4.575, 9.106, 10.314], [0.152, 10.073, 6.013], [1.134, 8.366, 13.047], [7.866, 4.175, 10.917], [8.408, 1.641, 5.718], [4.251, 2.934, 7.162], [5.741, 6.997, 7.388], [2.066, 10.423, 14.835], [5.97, 5.375, 7.309], [7.142, 5.053, 6.246], [8.164, 6.531, 9.87], [5.689, 0.572, 5.98], [8.088, 7.968, 6.843], [10.138, 7.206, 8.278], [8.839, 2.939, 11.174], [2.56, 4.619, 15.104], [7.084, 5.341, 10.14], [8.391, 1.663, 7.352], [0.196, 5.214, 11.96], [6.766, 9.087, 8.829], [2.854, 0.858, 6.025], [1.548, 0.157, 5.353], [4.211, 0.313, 5.31], [1.153, 1.101, 9.823], [9.728, 6.994, 9.823], [4.988, 2.944, 11.003], [1.674, 5.099, 12.642], [3.371, 9.702, 12.714], [10.306, 3.617, 11.747], [4.683, 4.481, 6.863], [3.356, 9.778, 11.082], [5.84, 5.429, 12.811], [5.957, 5.803, 11.227], [9.231, 2.344, 9.727], [3.076, 2.492, 6.1], [4.496, 1.884, 9.898], [9.557, 5.959, 12.811], [6.43, 4.784, 8.745], [3.438, 0.927, 10.79], [9.149, 4.119, 7.758], [8.503, 6.888, 13.675], [2.651, 0.53, 7.636], [1.924, 9.152, 10.681], [9.586, 7.378, 6.744], [9.504, 0.503, 5.319], [8.792, 3.213, 5.319], [6.974, 1.133, 5.129], [5.443, 1.231, 13.075], [6.045, 9.573, 6.474], [5.028, 2.661, 12.62], [5.433, 1.809, 7.016], [8.686, 4.574, 6.264], [8.453, 1.901, 12.27], [0.575, 9.085, 11.646], [2.988, 4.7, 13.549], [1.196, 0.878, 8.269], [0.164, 10.532, 12.205], [10.424, 8.464, 5.847], [7.956, 2.778, 21.023], [4.564, 10.493, 20.786], [9.887, 7.721, 19.158], [7.831, 6.795, 19.014], [9.813, 1.401, 22.898], [1.149, 6.633, 19.265], [4.536, 7.993, 21.053], [6.107, 8.115, 19.025], [4.58, 1.483, 19.295], [9.857, 3.959, 20.578], [9.817, 9.16, 20.615], [6.335, 9.429, 20.498], [6.313, 5.18, 24.287], [1.218, 2.816, 21.055], [4.564, 9.132, 24.652], [4.466, 2.792, 21.079], [4.564, 7.764, 23.181], [3.8, 9.528, 16.879], [2.808, 3.93, 22.701], [6.312, 6.648, 22.892], [9.816, 3.929, 22.704], [9.812, 5.179, 24.29], [2.81, 1.4, 22.896], [7.816, 1.689, 19.229], [4.56, 3.883, 24.652], [1.065, 9.129, 24.653], [0.861, 10.482, 20.494], [9.812, 6.648, 22.897], [0.769, 0.254, 17.695], [1.065, 3.882, 24.664], [1.062, 1.072, 24.714], [8.062, 1.075, 24.712], [8.682, 3.803, 15.072], [8.059, 6.327, 24.711], [6.32, 3.928, 22.704], [4.564, 1.073, 24.706], [4.389, 5.259, 20.947], [4.563, 2.514, 23.18], [6.32, 9.177, 22.698], [1.131, 1.609, 19.104], [1.062, 7.764, 23.178], [1.061, 6.325, 24.711], [8.063, 7.766, 23.179], [2.405, 0.64, 16.687], [8.299, 10.47, 20.299], [2.936, 5.401, 18.975], [6.161, 2.918, 19.159], [1.081, 7.958, 21.057], [9.813, 10.426, 24.284], [2.743, 9.443, 20.548], [2.746, 8.002, 19.119], [2.883, 3.012, 19.261], [2.814, 6.649, 22.896], [6.315, 10.429, 24.283], [9.815, 9.178, 22.697], [7.982, 8.014, 20.998], [6.361, 4.246, 20.62], [8.208, 2.596, 17.419], [1.062, 2.516, 23.188], [8.065, 2.518, 23.185], [2.812, 10.425, 24.283], [8.068, 3.883, 24.662], [8.244, 5.237, 20.462], [8.636, 5.727, 17.613], [2.812, 5.178, 24.288], [6.316, 1.4, 22.893], [3.063, 7.973, 14.726], [4.564, 6.326, 24.714], [8.066, 9.132, 24.654], [4.502, 6.841, 19.364], [2.812, 9.177, 22.696], [0.192, 4.772, 18.981], [8.178, 8.289, 17.434], [1.421, 5.301, 21.007], [0.716, 6.621, 17.204], [1.536, 2.623, 17.134], [9.149, 6.588, 15.209], [7.339, 2.96, 15.847], [5.847, 8.436, 15.34], [6.113, 5.608, 19.154], [1.355, 1.792, 11.8], [9.779, 2.302, 19.383], [10.306, 8.96, 15.902], [2.857, 4.213, 20.649], [3.432, 3.161, 13.047], [6.012, 3.848, 13.182], [6.261, 0.385, 18.974], [3.641, 4.019, 16.966], [7.541, 10.563, 13.164], [5.835, 3.86, 16.125], [9.972, 8.293, 10.774], [9.632, 7.624, 16.657], [4.09, 1.78, 17.27], [10.273, 4.42, 16.713], [4.346, 8.092, 16.028], [4.398, 6.665, 17.152], [2.868, 0.396, 19.044], [7.104, 1.388, 15.198]]}, "notes_on_the_results": {"known_limit": "Where our DFT code holds a lanthanide's 4f shell in the core, it uses pslibrary's PAW files with an added f projector. That projector was set by agreement with VASP, so a repeat in VASP isn't wholly independent. "}, "run_times": ["melt and quench of 2 cells with the learned potential PET-MAD, 64 runs (170 atoms): 2,472 to 7,018 s each on 4 vCPUs (AMD EPYC, Intel Xeon).", "r²SCAN relaxation in our DFT code, 126 runs (170 atoms): 130 to 1,284 s each on 16 vCPUs (AMD EPYC, Intel Xeon).", "HSE06 single point in our DFT code, 4 runs (170 atoms): 498 to 1,972 s each on 16 vCPUs (AMD EPYC, Intel Xeon)."]}